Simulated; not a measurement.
{"series": "Guests put into the same voids of amorphous Ti₄₇N₃₃O₂₀, in which only the guest changes", "guest": "Ti", "host": "amorphous Ti₄₇N₃₃O₂₀", "what": "One extra Ti atom, put in turn into each cell's roomiest void and the roomiest that lies 4.5 Å or more from that, and the lowest way that was found out of the place in which it comes to rest. That can be the site of a host atom, which it has pushed away. These are single hops, often uphill or with neighbours moving too, and not a path across the film.", "method": "Plane-wave PAW DFT in our DFT code, in neutral cells at the host's own lattice, with a Gaussian smearing of 0.1 eV and no vibrational terms. r²SCAN relaxed the atoms to about 0.025 eV/Å, and ran climbing-image elastic bands to 0.06, at the one k-point (¼, ¼, ¼) and without the program's default test that a top has only one unstable direction. Its energies are single points with a search for lower electronic states, on a shifted 2×2×2 mesh, with a smooth cutoff centred on 540 eV, and are extrapolated to no smearing. PBEsol and RPBE have the same structures, scaled to the host's volume in that functional, with no relaxation or search of their own, so a very low barrier can come out negative. They start from r²SCAN's state, or for a foreign guest from V to Ni afresh, with a moment on it.", "search": "The learned potential PET-MAD-S 1.6 let the guest fall, up to six times, to any lower state that it found within 2 Å or behind a barrier under 0.3 eV. It then pulled it in up to 16 directions until it rested in a well 2 Å or more away, and relaxed up to six of those paths. r²SCAN ran up to four of the lowest. From r²SCAN's start, another learned potential then made bands to up to 32 points around the guest, and r²SCAN ran up to three of the lowest. Where r²SCAN met a lower start, both searches proposed again from there, for up to six rounds in all. r²SCAN's lowest band from the last start that moves the guest 1.8 Å or more is given, with any that ends in a well preferred. In 1 of the voids a like guest's result pointed to a much lower path or site, so its path, or its whole structure with this guest in its place, was tried too, with more rounds from any lower start. ", "definitions": "The solution energy is the cell's with the guest, less the host's and that of an atom of the guest's element. Where the host relaxed to a lower state once the guest was taken out, that state is the reference (host_settled_by_eV). The barrier is the path's top over its start, and the top over the element is the sum of those two. Any settling of the glass along the path counts in its top and end. Where the guest's resting place includes the chief moves of a still lower state, which the same cell reached once a guest was taken out in another run, that one is the reference (host_settled_in_another_run_by_eV). An element's reference is its crystal, relaxed in each functional: hexagonal close-packed Ti. A rate is (kT/h) exp(−barrier/kT), with that prefactor assumed, for a guest that is already at the start. It ignores the hop back, and so is no rate of diffusion. Neighbours lie within 0.45 Å of the sum of the two covalent radii. Charges and volumes are Bader's, and are null where the program warned of unstable basins at or beside the guest, and for Be, whose charges proved erratic. Moments are Hirshfeld's, and in a host that is otherwise no magnet a small one on the cell alone may be an artefact. atoms_near lists those within 3.6 Å of the guest, by their x, y and z from it in Å. band is at the one k-point, and gives each image's distance of the guest from its start in Å, and its energy in eV. Of the other bands, an unfinished one was usually stopped as too high, so its top is no saddle, and one to no well ends under 0.05 eV below its top. band's_warnings are the program's own codes. estimated_change_at_a_relaxed_volume_eV comes from the pressures and the bulk modulus, and isn't included in any value.", "lab_check": "This missed its check. It rests on three loose measurements of Cu's activation energy, with a mark of 25% on average. The last probably includes the energy of solution, and our mean top over the element is 58% under it. We found no value that we could use for amorphous Ta–N, Ta–Si–N, Ti–Si–N, W–N or a carbide. In 32 scored cases in metallic glasses the same barrier was on average 53% off, and too low in all. So these single hops' barriers and rates shouldn't be taken for those of long-range diffusion. No solution energy was checked.", "known_errors": "Sites differ, so in nitrides and carbides a case's mean solution energy has a standard error of about 0.24 eV (34% of its typical size), and its mean barrier one of 0.23 eV (18%). In other hosts those are 0.16 eV (26%) and 0.18 eV (16%). A missed path leaves a barrier too high, and a missed site leaves a solution energy too high and usually its barrier too low. A settling of the glass that no run exposed counts as binding, and leaves a solution energy too low. The later rounds of the search lowered the first round's top by over 0.1 eV in 161 of 791 voids. In 5% of hops the motion across the top is chiefly the host's, so the barrier of the guest's own step may differ. In 15 cases, a search twice as hard from another seed moved 90 solution energies by a mean of 0.24 eV (31% of their mean size): 22 down and 14 up by over 0.1 eV, and at worst by 2.0. It moved 88 barriers by a mean of 0.29 eV (22% of their mean size): 22 down and 24 up by over 0.1 eV, and at worst by 2.5. It moved those 15 cases' mean barriers by a mean of 0.16 eV (12% of their mean size). Going from the one k-point to the mesh moved 1309 barriers of voids and vacancies by a mean of 0.05 eV (5% of their mean size), and a 3×3×3 mesh then moved 16 voids' barriers by a mean of 0.02 eV (1% of their mean size). VASP's r²SCAN, on the same structures, differed from 23 barriers by a mean of 0.005 eV (0.5% of their mean size). The test of a top's order left 13 voids' barriers unchanged, 12 of them in metallic glasses. Three more, in trial cells of nitrides, gave no comparison, as the repeat found a lower start. No larger cell was tried.", "the_host": {"cells": "3 periodic cells with no surface, chosen from four or five for a low energy and no strong Bragg peak, though so small a cell can be partly ordered or demixed. Learned potentials quenched them from the melt (NEP89, under 1 GPa, at about 400 K/ps; PET-MAD-S 1.6 at about 700 K/ps), with springs to keep hot anions from pairing. The learned PET-MAD-S 1.6 annealed each briefly and kept whichever of 400 or more local disturbances, swaps of unlike atoms among them, lowered it, and r²SCAN relaxed it to about zero stress. Such a glass can still settle further, and a deposited film can be more porous, less pure or crystalline.", "atoms_in_a_cell": {"N": 40, "O": 24, "Ti": 56}, "in_r²SCAN_without_spin": {"density_g_cm3": 4.66, "one_cell's_rough_bulk_modulus_GPa": 180, "states_at_the_Fermi_level_per_eV_and_atom": 0.39, "mean_Bader_charges_e": {"N": -1.72, "O": -1.32, "Ti": 1.79}}}, "over_the_voids": {"solution_energy_eV": {"count": 6, "mean": {"r²SCAN": -1.05, "PBEsol": -1.48, "RPBE": -0.65}, "r²SCAN's_range": [-2.04, -0.04], "r²SCAN's_standard_error": 0.32, "methods'_agreement_beyond_0.05_eV": {"on_each_member's_sign": {"agree": 5, "disagree": 1}, "on_each_pair's_order": {"agree": 15, "disagree": 0}}}, "barrier_eV": {"count": 6, "mean": {"r²SCAN": 1.25, "PBEsol": 1.25, "RPBE": 1.09}, "r²SCAN's_range": [0.62, 2.43], "r²SCAN's_standard_error": 0.34, "methods'_agreement_beyond_0.05_eV": {"on_each_member's_sign": {"agree": 6, "disagree": 0}, "on_each_pair's_order": {"agree": 11, "disagree": 2, "too_close_to_tell": 2}}}, "top_over_the_element_eV": {"count": 6, "mean": {"r²SCAN": 0.19, "PBEsol": -0.23, "RPBE": 0.44}, "r²SCAN's_range": [-1.21, 1.73], "r²SCAN's_standard_error": 0.4, "methods'_agreement_beyond_0.05_eV": {"on_each_member's_sign": {"agree": 4, "disagree": 2}, "on_each_pair's_order": {"agree": 14, "disagree": 1}}}}, "voids": [{"cell": 1, "solution_energy_eV": {"r²SCAN": -2.04, "PBEsol": -2.6, "RPBE": -1.64}, "barrier_eV": {"r²SCAN": 2.43, "PBEsol": 2.46, "RPBE": 2.24}, "top_over_the_element_eV": {"PBEsol": -0.14, "RPBE": 0.6}, "end_over_start_eV": {"PBEsol": 1.4, "RPBE": 1.07}, "log10_of_the_hop's_rate_per_s": {"100 °C": {"r²SCAN": -19.9, "PBEsol": -20.3, "RPBE": -17.4, "spread": 2.9}, "400 °C": {"r²SCAN": -5.0, "PBEsol": -5.3, "RPBE": -3.6, "spread": 1.7}}, "host_settled_in_another_run_by_eV": {"r²SCAN": 0.27}, "in_r²SCAN": {"start's_distance_from_the_void_Å": 0.6, "at_the_start": {"neighbours": {"N": {"count": 4, "shortest_Å": 2.03, "mean_Å": 2.11}, "O": {"count": 1, "shortest_Å": 2.11, "mean_Å": 2.11}, "Ti": {"count": 10, "shortest_Å": 2.73, "mean_Å": 3.05}}, "charge_e": 1.54, "volume_Å³": 10.1, "moment_μB": 0.0, "cell's_moment_μB": 0.6}, "host_atoms_displaced_over_1_Å_at_the_start": {"N": 2, "Ti": 1}, "rise_in_the_cell's_pressure_on_insertion_GPa": -0.33, "estimated_change_at_a_relaxed_volume_eV": {"solution_energy": -0.02, "barrier": 0.03}, "at_the_top": {"neighbours": {"N": {"count": 5, "shortest_Å": 1.97, "mean_Å": 2.21}, "O": {"count": 1, "shortest_Å": 2.2, "mean_Å": 2.2}, "Ti": {"count": 8, "shortest_Å": 2.47, "mean_Å": 2.97}}, "charge_e": 1.66, "volume_Å³": 8.8, "moment_μB": 0.0, "cell's_moment_μB": 0.8, "atoms_near": "N 0.39 1.92 0.20; N -0.91 -1.81 0.21; N 1.84 -0.61 0.82; O -2.08 0.58 0.38; N 0.71 -1.15 -1.98; Ti 1.29 1.13 1.78; N -0.10 -0.28 2.55; Ti 1.01 -2.36 -0.32; Ti -1.35 -1.48 -1.70; Ti -1.78 -1.01 1.90; Ti -1.50 2.44 -0.24; N -1.57 0.35 -2.70; O 1.04 1.96 -2.46; Ti 0.28 0.31 -3.30; Ti -3.11 0.47 -1.54"}, "moving_most_across_the_top": "the guest", "at_the_end": {"neighbours": {"N": {"count": 3, "shortest_Å": 1.92, "mean_Å": 1.97}, "O": {"count": 1, "shortest_Å": 1.92, "mean_Å": 1.92}, "Ti": {"count": 8, "shortest_Å": 2.57, "mean_Å": 2.96}}, "charge_e": 1.62, "volume_Å³": 9.4, "moment_μB": 0.0, "cell's_moment_μB": 0.4}, "jump_Å": 3.52, "neighbours_left_behind": 11, "other_atoms_that_moved_over_1_Å": ["Ti 1.6"], "band": [[0.0, 0.0], [0.2, 0.31], [1.0, 1.72], [1.5, 2.04], [2.0, 2.53], [2.4, 2.2], [2.6, 2.39], [2.9, 2.22], [3.3, 1.9], [3.5, 1.58], [3.5, 1.21]], "other_bands'_tops_eV": ["2.53", "2.56", "2.73 (unfinished)", "2.80 (unfinished)", "2.86 (unfinished)", "3.07 (unfinished)"], "moved_with_spin": false, "rise_in_the_cell's_pressure_from_start_to_top_GPa": 0.97}}, {"cell": 1, "solution_energy_eV": {"PBEsol": -1.51, "RPBE": -0.81}, "barrier_eV": {"r²SCAN": 0.76, "PBEsol": 0.85, "RPBE": 0.87}, "top_over_the_element_eV": {"PBEsol": -0.66, "RPBE": 0.06}, "end_over_start_eV": {"r²SCAN": -0.54, "PBEsol": -0.31, "RPBE": -0.44}, "log10_of_the_hop's_rate_per_s": {"100 °C": {"r²SCAN": 2.7, "PBEsol": 1.4, "RPBE": 1.1, "spread": 1.6}, "400 °C": {"r²SCAN": 7.5, "PBEsol": 6.8, "RPBE": 6.6, "spread": 0.9}}, "host_settled_by_eV": {"r²SCAN": 0.17}, "in_r²SCAN": {"start's_distance_from_the_void_Å": 1.0, "at_the_start": {"neighbours": {"N": {"count": 4, "shortest_Å": 2.06, "mean_Å": 2.11}, "O": {"count": 1, "shortest_Å": 1.99, "mean_Å": 1.99}, "Ti": {"count": 9, "shortest_Å": 2.64, "mean_Å": 3.0}}, "charge_e": 1.69, "volume_Å³": 8.9, "moment_μB": 0.0, "cell's_moment_μB": 1.2, "atoms_near": "O -0.65 0.50 1.81; N 1.15 1.68 -0.32; N -1.81 0.67 -0.80; N 0.67 -0.82 -1.82; N 0.05 -2.09 0.66; Ti 1.60 -1.99 -0.66; Ti -0.55 2.39 -1.15; Ti -1.16 -0.24 -2.46; Ti -2.24 1.54 1.00; Ti -2.80 -1.17 -0.05; Ti 1.35 0.93 -2.60; Ti 1.11 0.91 2.76; O 2.66 0.24 1.68; Ti 3.07 0.99 -0.16; O -1.96 -2.01 -1.63; O 3.18 -1.02 -0.51; O -1.25 3.20 0.56"}, "host_atoms_displaced_over_1_Å_at_the_start": {"N": 3, "O": 3, "Ti": 1}, "rise_in_the_cell's_pressure_on_insertion_GPa": 1.05, "estimated_change_at_a_relaxed_volume_eV": {"solution_energy": 0.05, "barrier": -0.01}, "at_the_top": {"neighbours": {"N": {"count": 4, "shortest_Å": 2.08, "mean_Å": 2.33}, "O": {"count": 2, "shortest_Å": 2.05, "mean_Å": 2.06}, "Ti": {"count": 9, "shortest_Å": 2.6, "mean_Å": 3.1}}, "charge_e": 1.62, "volume_Å³": 9.9, "moment_μB": 0.1, "cell's_moment_μB": 1.7, "atoms_near": "O 0.59 1.17 1.58; O -0.59 -1.11 -1.64; N 1.32 -1.47 0.65; N -0.57 1.71 -1.03; N 1.80 0.10 -1.72; Ti -0.18 -2.59 -0.16; Ti 0.04 0.63 -2.57; N -1.94 0.63 1.70; Ti -1.05 2.39 0.90; Ti 2.77 -1.06 -0.63; Ti -0.55 0.32 2.98; Ti -2.71 -1.15 0.87; N -3.04 0.03 -0.66; O -2.05 -2.72 0.09; Ti 0.81 3.18 -1.19; O -0.15 -1.51 3.23"}, "moving_most_across_the_top": "the guest", "at_the_end": {"neighbours": {"N": {"count": 3, "shortest_Å": 1.82, "mean_Å": 2.0}, "O": {"count": 2, "shortest_Å": 1.95, "mean_Å": 2.05}, "Ti": {"count": 8, "shortest_Å": 2.79, "mean_Å": 2.98}}, "charge_e": 1.83, "volume_Å³": 8.5, "moment_μB": 0.0}, "jump_Å": 2.81, "neighbours_left_behind": 9, "other_atoms_that_moved_over_1_Å": ["Ti 2.6"], "band": [[0.0, 0.0], [0.4, 0.31], [0.9, 0.28], [1.1, 0.73], [1.1, 0.72], [1.5, 0.83], [1.9, 0.58], [2.2, 0.64], [2.6, 0.43], [2.7, -0.01], [2.8, -0.45]], "other_bands'_tops_eV": ["1.66 (unfinished)", "2.48 (unfinished)", "2.53 (unfinished)"], "moved_with_spin": false, "rise_in_the_cell's_pressure_from_start_to_top_GPa": -0.21}}, {"cell": 2, "solution_energy_eV": {"r²SCAN": -0.49, "PBEsol": -0.88, "RPBE": -0.21}, "barrier_eV": {"r²SCAN": 2.22, "PBEsol": 2.24, "RPBE": 2.19}, "top_over_the_element_eV": {"r²SCAN": 1.73, "PBEsol": 1.36, "RPBE": 1.97}, "end_over_start_eV": {"r²SCAN": 1.23, "PBEsol": 1.28, "RPBE": 1.18}, "log10_of_the_hop's_rate_per_s": {"100 °C": {"r²SCAN": -17.1, "PBEsol": -17.3, "RPBE": -16.6, "spread": 0.7}, "400 °C": {"r²SCAN": -3.5, "PBEsol": -3.6, "RPBE": -3.2, "spread": 0.4}}, "host_settled_by_eV": {"r²SCAN": 0.09}, "in_r²SCAN": {"start's_distance_from_the_void_Å": 0.5, "at_the_start": {"neighbours": {"N": {"count": 2, "shortest_Å": 2.01, "mean_Å": 2.03}, "O": {"count": 4, "shortest_Å": 2.01, "mean_Å": 2.1}, "Ti": {"count": 8, "shortest_Å": 2.62, "mean_Å": 2.97}}, "charge_e": 1.77, "volume_Å³": 8.3, "moment_μB": 0.0}, "host_atoms_displaced_over_1_Å_at_the_start": {}, "rise_in_the_cell's_pressure_on_insertion_GPa": 1.1, "estimated_change_at_a_relaxed_volume_eV": {"solution_energy": -0.01, "barrier": 0.0}, "at_the_top": {"neighbours": {"O": {"count": 4, "shortest_Å": 1.96, "mean_Å": 2.16}, "Ti": {"count": 9, "shortest_Å": 2.57, "mean_Å": 3.02}}, "charge_e": 1.28, "volume_Å³": 11.6, "moment_μB": 0.5, "cell's_moment_μB": 0.9, "moment's_size_in_each_method_μB": {"r²SCAN": 0.5, "PBEsol": 0.0, "RPBE": 0.0}, "atoms_near": "O -0.26 -1.89 0.43; O -0.06 0.72 1.89; O 0.19 1.65 -1.35; O 2.36 -0.83 -0.23; Ti 2.04 0.81 -1.34; Ti 0.58 2.41 0.82; Ti -1.00 -1.22 2.16; Ti -0.63 0.21 -2.74; O -2.21 0.77 -1.62; N -2.63 -0.33 1.36; N -1.59 2.47 0.51; Ti 1.54 -2.62 0.19; O 1.39 -0.11 -2.87; Ti -0.95 -2.76 -1.31; Ti -2.07 1.40 2.06; O 1.73 -1.72 2.18; O 2.42 2.43 -0.18; Ti -1.51 2.76 -1.49; Ti -3.49 -0.56 -0.62"}, "moving_most_across_the_top": "the guest", "at_the_end": {"neighbours": {"O": {"count": 5, "shortest_Å": 1.94, "mean_Å": 2.02}, "Ti": {"count": 8, "shortest_Å": 2.73, "mean_Å": 2.99}}, "charge_e": 1.64, "volume_Å³": 9.7, "moment_μB": 0.4, "cell's_moment_μB": 0.3, "moment's_size_in_each_method_μB": {"r²SCAN": 0.4, "PBEsol": 0.0, "RPBE": 0.0}}, "jump_Å": 2.76, "neighbours_left_behind": 9, "other_atoms_that_moved_over_1_Å": [], "band": [[0.0, 0.0], [0.1, 0.21], [0.6, 1.12], [1.2, 2.26], [1.7, 1.89], [2.1, 1.72], [2.3, 1.53], [2.8, 1.27]], "other_bands'_tops_eV": ["2.26", "2.26", "2.31", "2.43 (unfinished)", "2.93 (unfinished)"], "moved_with_spin": false, "rise_in_the_cell's_pressure_from_start_to_top_GPa": -0.07}}, {"cell": 2, "solution_energy_eV": {"r²SCAN": -0.04, "PBEsol": -0.4, "RPBE": 0.23}, "barrier_eV": {"r²SCAN": 0.68, "PBEsol": 0.66, "RPBE": 0.6}, "top_over_the_element_eV": {"r²SCAN": 0.64, "PBEsol": 0.26, "RPBE": 0.83}, "end_over_start_eV": {"r²SCAN": 0.32, "PBEsol": 0.36, "RPBE": 0.37}, "log10_of_the_hop's_rate_per_s": {"100 °C": {"r²SCAN": 3.7, "PBEsol": 3.9, "RPBE": 4.8, "spread": 1.1}, "400 °C": {"r²SCAN": 8.1, "PBEsol": 8.2, "RPBE": 8.7, "spread": 0.6}}, "in_r²SCAN": {"start's_distance_from_the_void_Å": 2.0, "at_the_start": {"neighbours": {"N": {"count": 2, "shortest_Å": 2.01, "mean_Å": 2.05}, "O": {"count": 4, "shortest_Å": 2.0, "mean_Å": 2.17}, "Ti": {"count": 8, "shortest_Å": 2.62, "mean_Å": 3.09}}, "charge_e": 1.82, "volume_Å³": 8.8, "moment_μB": 0.0, "cell's_moment_μB": 0.3}, "host_atoms_displaced_over_1_Å_at_the_start": {}, "rise_in_the_cell's_pressure_on_insertion_GPa": 1.18, "estimated_change_at_a_relaxed_volume_eV": {"solution_energy": -0.03, "barrier": -0.03}, "at_the_top": {"neighbours": {"N": {"count": 3, "shortest_Å": 1.95, "mean_Å": 2.29}, "O": {"count": 3, "shortest_Å": 1.92, "mean_Å": 1.99}, "Ti": {"count": 7, "shortest_Å": 2.74, "mean_Å": 3.01}}, "charge_e": 1.89, "volume_Å³": 8.5, "moment_μB": 0.3, "cell's_moment_μB": 0.9, "moment's_size_in_each_method_μB": {"r²SCAN": 0.3, "PBEsol": 0.0, "RPBE": 0.0}}, "moving_most_across_the_top": "the guest", "at_the_end": {"neighbours": {"N": {"count": 2, "shortest_Å": 2.01, "mean_Å": 2.06}, "O": {"count": 4, "shortest_Å": 1.99, "mean_Å": 2.1}, "Ti": {"count": 8, "shortest_Å": 2.49, "mean_Å": 3.05}}, "charge_e": 1.81, "volume_Å³": 8.2, "moment_μB": 0.0}, "jump_Å": 3.02, "neighbours_left_behind": 8, "other_atoms_that_moved_over_1_Å": ["Ti 1.0"], "band": [[0.0, 0.0], [0.8, 0.69], [1.4, 0.28], [1.6, 0.12], [1.6, 0.15], [1.6, -0.06], [1.9, 0.19], [2.2, 0.08], [2.3, 0.29], [2.8, 0.51], [3.0, 0.33]], "band's_warnings": ["neb_end_point"], "other_bands'_tops_eV": ["0.70", "0.70", "0.84", "0.84 (unfinished)"], "moved_with_spin": false, "rise_in_the_cell's_pressure_from_start_to_top_GPa": 0.43}}, {"cell": 3, "solution_energy_eV": {"r²SCAN": -0.82, "PBEsol": -1.11, "RPBE": -0.27}, "barrier_eV": {"r²SCAN": 0.77, "PBEsol": 0.68, "RPBE": 0.12}, "top_over_the_element_eV": {"r²SCAN": -0.05, "PBEsol": -0.43, "RPBE": -0.15}, "end_over_start_eV": {"r²SCAN": 0.08, "PBEsol": 0.08, "RPBE": -0.43}, "log10_of_the_hop's_rate_per_s": {"100 °C": {"r²SCAN": 2.5, "PBEsol": 3.8, "RPBE": 11.3, "spread": 8.8}, "400 °C": {"r²SCAN": 7.4, "PBEsol": 8.1, "RPBE": 12.3, "spread": 4.9}}, "host_settled_by_eV": {"r²SCAN": 0.2}, "in_r²SCAN": {"start's_distance_from_the_void_Å": 2.7, "at_the_start": {"neighbours": {"N": {"count": 1, "shortest_Å": 2.36, "mean_Å": 2.36}, "O": {"count": 5, "shortest_Å": 2.05, "mean_Å": 2.14}, "Ti": {"count": 9, "shortest_Å": 2.7, "mean_Å": 3.08}}, "charge_e": 1.56, "volume_Å³": 10.6, "moment_μB": 0.0}, "host_atoms_displaced_over_1_Å_at_the_start": {"O": 1}, "rise_in_the_cell's_pressure_on_insertion_GPa": 0.01, "estimated_change_at_a_relaxed_volume_eV": {"solution_energy": 0.0, "barrier": -0.3}, "at_the_top": {"neighbours": {"O": {"count": 4, "shortest_Å": 1.84, "mean_Å": 1.9}, "Ti": {"count": 8, "shortest_Å": 2.65, "mean_Å": 3.17}}, "charge_e": 1.95, "volume_Å³": 8.8, "moment_μB": 0.0, "cell's_moment_μB": 0.9}, "moving_most_across_the_top": "N, 2.9 Å from the guest", "at_the_end": {"neighbours": {"N": {"count": 1, "shortest_Å": 2.05, "mean_Å": 2.05}, "O": {"count": 4, "shortest_Å": 1.86, "mean_Å": 1.93}, "Ti": {"count": 8, "shortest_Å": 2.52, "mean_Å": 3.14}}, "charge_e": 2.01, "volume_Å³": 8.0, "moment_μB": 0.0, "cell's_moment_μB": 0.7}, "jump_Å": 1.9, "neighbours_left_behind": 8, "other_atoms_that_moved_over_1_Å": [], "band": [[0.0, 0.0], [0.1, 0.03], [0.4, 0.29], [1.0, 0.69], [1.5, 0.49], [1.6, 0.76], [1.9, 0.14], [1.9, 0.05]], "other_bands'_tops_eV": ["0.88", "1.11", "1.86 (unfinished)", "1.91 (unfinished)"], "moved_with_spin": false, "rise_in_the_cell's_pressure_from_start_to_top_GPa": 3.3}}, {"cell": 3, "doubts": ["Some of these results are doubtful; see the notes after them."], "solution_energy_eV": {"r²SCAN": -1.83, "PBEsol": -2.39, "RPBE": -1.2}, "barrier_eV": {"r²SCAN": 0.62, "PBEsol": 0.61, "RPBE": 0.51}, "top_over_the_element_eV": {"r²SCAN": -1.21, "PBEsol": -1.78, "RPBE": -0.68}, "end_over_start_eV": {"r²SCAN": 0.2, "PBEsol": 0.51, "RPBE": -0.05}, "log10_of_the_hop's_rate_per_s": {"100 °C": {"r²SCAN": 4.5, "PBEsol": 4.6, "RPBE": 6.0, "spread": 1.5}, "400 °C": {"r²SCAN": 8.5, "PBEsol": 8.6, "RPBE": 9.3, "spread": 0.8}}, "host_settled_by_eV": {"r²SCAN": 1.51}, "in_r²SCAN": {"start's_distance_from_the_void_Å": 1.1, "at_the_start": {"neighbours": {"N": {"count": 4, "shortest_Å": 2.08, "mean_Å": 2.22}, "O": {"count": 2, "shortest_Å": 2.01, "mean_Å": 2.16}, "Ti": {"count": 11, "shortest_Å": 2.79, "mean_Å": 3.14}}, "charge_e": 1.76, "volume_Å³": 9.1, "moment_μB": 0.0, "atoms_near": "O 1.44 1.34 0.41; N -1.07 -0.90 1.53; N 1.66 -1.48 0.32; N -1.68 0.00 -1.53; N 1.00 0.12 -2.04; O -1.38 1.80 0.43; Ti -0.34 -1.41 -2.39; Ti -2.45 -1.34 -0.21; Ti 2.15 1.55 -1.36; N 1.49 0.04 2.58; Ti 0.83 -1.97 2.13; Ti 2.89 0.02 1.05; O -1.23 -2.76 -1.04; Ti 2.55 -1.28 -1.53; Ti -0.41 0.32 3.22; Ti 1.12 2.21 2.14; Ti -0.95 1.36 -2.83; Ti 0.72 -3.23 -0.29; O 0.69 2.97 -1.40; Ti -3.07 1.48 -0.71"}, "host_atoms_displaced_over_1_Å_at_the_start": {"N": 7, "O": 6, "Ti": 8}, "rise_in_the_cell's_pressure_on_insertion_GPa": -1.09, "estimated_change_at_a_relaxed_volume_eV": {"solution_energy": 0.03, "barrier": -0.01}, "at_the_top": {"neighbours": {"N": {"count": 2, "shortest_Å": 2.01, "mean_Å": 2.05}, "O": {"count": 3, "shortest_Å": 1.95, "mean_Å": 2.14}, "Ti": {"count": 7, "shortest_Å": 2.7, "mean_Å": 3.07}}, "charge_e": 1.79, "volume_Å³": 9.5, "moment_μB": 0.3, "cell's_moment_μB": 0.2, "moment's_size_in_each_method_μB": {"r²SCAN": 0.3, "PBEsol": 0.0, "RPBE": 0.0}, "atoms_near": "O -1.29 1.15 0.92; N -1.50 -0.56 -1.22; O 1.69 0.47 1.05; N 1.41 -0.73 -1.35; O 0.97 2.08 -0.73; Ti 0.08 -2.14 -1.64; Ti 2.56 0.74 -0.68; Ti -2.12 -1.89 0.38; N -0.83 -1.67 2.30; Ti -0.56 2.96 0.54; Ti -2.81 1.12 -0.51; N 2.03 -2.43 0.93; Ti 1.41 1.37 2.77; O 0.54 0.89 -3.31; O -0.92 -3.34 -0.42"}, "moving_most_across_the_top": "the guest", "at_the_end": {"neighbours": {"N": {"count": 2, "shortest_Å": 2.04, "mean_Å": 2.04}, "O": {"count": 3, "shortest_Å": 2.08, "mean_Å": 2.14}, "Ti": {"count": 8, "shortest_Å": 2.73, "mean_Å": 3.03}}, "charge_e": 1.55, "volume_Å³": 10.7, "moment_μB": 0.1, "cell's_moment_μB": 0.4}, "jump_Å": 2.27, "neighbours_left_behind": 9, "other_atoms_that_moved_over_1_Å": ["Ti 1.7", "Ti 1.1"], "band": [[0.0, 0.0], [0.5, 0.13], [0.6, 0.33], [0.5, 0.31], [1.0, 0.6], [1.6, 0.37], [1.6, 0.46], [1.6, 0.11], [1.6, 0.05], [2.2, 0.2], [2.3, 0.19]], "band's_warnings": ["neb_end_point"], "other_bands'_tops_eV": ["1.70", "1.70", "1.42 (unfinished)", "3.32 (unfinished)", "4.22 (unfinished)"], "moved_with_spin": false, "rise_in_the_cell's_pressure_from_start_to_top_GPa": 0.49}, "notes_on_the_results": {"doubts": ["The host settled by 1.5 eV around this guest, so its cell is no longer quite the one that other guests met."]}}], "run_times": ["a search for paths on the learned potential PET-MAD-S 1.6 (121 atoms): 4,501 s on 16 vCPUs (Intel Xeon).", "r²SCAN relaxations and elastic bands in our DFT code, for a guest in a void, 6 runs (121 atoms): 509 to 2,868 s each on 16 vCPUs (AMD EPYC, Intel Xeon).", "searches for saddles and their ends with a learned potential, and not DFT, 10 runs (121 atoms): 44 to 243 s each on one shared H100.", "r²SCAN relaxations and elastic bands in our DFT code, for a guest in a void, 16 runs (121 atoms): 17 to 112 s each on one H100.", "a search for paths on the learned potential PET-MAD-S 1.6, 5 runs (121 atoms): 1,650 to 2,463 s each on 4 vCPUs (AMD EPYC).", "searches for lower electronic states, and single points in r²SCAN, PBEsol and RPBE, in our DFT code, 10 runs (120 to 121 atoms): 41 to 177 s each on one H100.", "searches for lower electronic states, and single points in r²SCAN, PBEsol and RPBE, in our DFT code (121 atoms): 14,055 s on 16 vCPUs (Intel Xeon).", "r²SCAN relaxation of an element's crystal in our DFT code (2 atoms): 15 s on 8 vCPUs (AMD EPYC).", "PBEsol relaxation of an element's crystal in our DFT code (2 atoms): 12 s on 8 vCPUs (AMD EPYC).", "RPBE relaxation of an element's crystal in our DFT code (2 atoms): 12 s on 8 vCPUs (AMD EPYC).", "searches for lower electronic states, and single points in r²SCAN, PBEsol and RPBE, in our DFT code, 3 runs (120 atoms): 40 to 101 s each on one H200."]}